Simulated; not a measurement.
{"step": "Rh(EtCp)(chd)* → Rh(EtCp)* + chd*", "covered_by": "(EtCp)*, 2 in the cell, or 1.1 a nm²", "abbreviations": {"EtCp": "ethylcyclopentadienyl, C7H9", "chd": "1,3-cyclohexadiene, C6H8"}, "face": "Rh(211)", "about": "Part of a network of reactions for the thermal atomic layer deposition of Rh on itself. The slab was cut from the crystal at rev-vdW-DF2's lattice (a = 3.811 Å), and is 8.4 Å thick, with its lowest 50% of atoms held. It has (111) terraces three atoms wide, between (100) steps. In rev-vdW-DF2's tests of this slab with Cl, CO and an adatom, a finer k-mesh than the energies' moved an energy of adsorption by up to 0.02 eV (1.3%), a wider cell (where the site was the same) by 0.006 eV (0.4%), and more held layers by 0.03 eV (1.7%), where the percentages are of those energies' mean size. The clean slab has no moment in rev-vdW-DF2, but r²SCAN+rVV10 has a magnetic state that is 2 meV an atom lower, which isn't used.", "method": "Plane-wave PAW DFT in our DFT code. rev-vdW-DF2 made the structures and vibrations, from starts that learned potentials proposed, and r²SCAN+rVV10, optB88-vdW and RPBE are single points on those structures. optB88-vdW is close kin to rev-vdW-DF2, so their agreement shows little. RPBE has no dispersion, so it binds large fragments too weakly, to the slab and to each other. A star marks what is adsorbed. Energies are electronic, with no zero-point energy unless they say so. PET-MAD ran with D3 dispersion. The slab is Rh120, with its lowest 60 atoms held, in a cell of 1.78 nm² by 27.5 Å, with a dipole correction. Its k-mesh is 2×2 shifted for structures and 2×2 shifted for energies, which are extrapolated from a Gaussian smearing of 0.2 eV. Each energy had a search for lower electronic states. rev-vdW-DF2's also tested for a magnet, and the other methods have spin only where it found one. In a bond or a structure the slab's atoms are marked (s) and the layer's (l), and z is from the slab's highest atom under the layer alone. Atoms count as bonded within 1.22 times the sum of their covalent radii plus 0.1 Å, and hollows of different stacking aren't told apart. Wavenumbers are with the slab held still, so by the reduced mass the stretch of a bond to one of its atoms is too low, by up to about half where that atom is much the lighter. The layer is held still too, so the stretch of a heavy atom's bond to one of its light atoms can be several times too low. The layer's copies are spectators, and whatever the equation names is added to them. Every structure has that same count, which stay whole on the slab but are arranged anew, and its energy is taken against the layer alone, as its own search arranged it, which needn't be the lowest way. What is added can squeeze the spectators into the rest of a small cell, which can cost more than on a wide face at this coverage. Only a metal atom that is added, bare or in a complex, may bond to spectators, and not if one of its ligands is their like. Any other bond to one counts as another species, and so as another step. Whether such a layer would form, or last at a process's temperature, isn't tested here. Each reactant and product is at its lowest found, in a cell of its own with the whole layer. But Rh(EtCp)(chd)* was sought by landing the free molecule, so a lower form may lie behind a barrier. A path may pass through such a form, and the values still count from the given one.", "the_layer_alone_in_rev-vdW-DF2": {"copies_by_their_bonds": {"C to 1 Rh (×5)": 2}}, "search": "The learned potential PET-MAD began 32 scans, tried tops in 144 further arrangements of the spectators, and refined the lowest. DFT tried 3 of its lowest paths, and a lower one may exist. Moves between sites, of the spectators too, are taken to be faster than the step.", "known_errors": ["Against 15 barriers of small molecules on Ru, Rh, Ir and NiAl, derived from measurements (three are those of functionals that match molecular beams, one of them RPBE), the mean absolute error was 0.41 eV (46% of the mean size) in rev-vdW-DF2, 0.50 (55%) in r²SCAN+rVV10, 0.35 (39%) in optB88-vdW and 0.16 (18%) in RPBE. On average rev-vdW-DF2 put the 7 from the gas 0.56 eV (77%) too low, the 5 splittings on the surface 0.29 eV (31%) too low and the 3 recombinations 0.28 eV (22%) too high. In rev-vdW-DF2, 29 differences between them of over 0.2 eV (0.87 on average) were 58% off, and 86% had the right sign. So rev-vdW-DF2 missed our pass mark (0.2 eV and 25%, with differences under 50% off and 85% right in sign). RPBE met it. Trends between faces are barely tested. No measured case had a halogen, a precursor or a large ligand, or was on Mo or a silicide.", "In all 26 whole reactions that were checked against tabulated enthalpies (of metal halides, carbonyls and RuO₄), all four methods put the way from the gaseous precursor to the film too far uphill, by a mean 1.6 to 1.9 eV a molecule (47% to 57% of the mean size). Their spread doesn't show this error, and how it's shared among the steps is unknown.", "That check is of clean faces. Among spectators only two values were checked, water's binding among O on Ru and CO's barrier to burning among O on Rh (with 0.44 of a layer, against the measured 0.5), and the mean absolute error was 0.18 eV (20% of the mean size) in rev-vdW-DF2, 0.33 (37%) in r²SCAN+rVV10, 0.18 (21%) in optB88-vdW and 0.27 (30%) in RPBE. These are too few for a pass.", "A lower arrangement may exist. A fragment that is no step's reactant has seldom had such a start.", "Of 161 random states and tops on covered faces, a search twice as long from another seed found one lower by over 0.1 eV for 29 (18%), by 1.12 eV at most, and only a higher one for 25. It found one for 1 of the 2 that had none.", "In 14 random cases with no spin in the narrower cells, VASP's r²SCAN+rVV10 gave the saddles' heights over their two ends within 0.008 eV of this program's on average (1.0% of their mean size), and 0.04 eV at worst."], "outcome": "The top is a saddle that was converged on DFT's forces, with a negative curvature along its mode. DFT relaxations from its two sides gave the structures before and after it. Those could stop at 0.05 eV/Å, so either may be a shelf and no true minimum. It's the highest point of a path of several stages, not all of which DFT followed.", "top_above_the_reactants_eV": {"covered": {"rev-vdW-DF2": 0.26, "r²SCAN+rVV10": 0.27, "optB88-vdW": 0.17, "RPBE": 0.02, "range": "0.25 eV, 139% of their mean size (0.10 eV without RPBE)"}, "clean": {"rev-vdW-DF2": 0.13, "r²SCAN+rVV10": 0.15, "optB88-vdW": 0.06, "RPBE": 0.04}}, "top_above_the_free_molecule_eV": {"covered": {"rev-vdW-DF2": -2.98, "r²SCAN+rVV10": -3.55, "optB88-vdW": -3.05, "RPBE": 0.19, "range": "3.74 eV, 153% of their mean size (0.57 eV without RPBE)", "signs": "differ, but only by RPBE's"}, "clean": {"rev-vdW-DF2": -3.49, "r²SCAN+rVV10": -4.09, "optB88-vdW": -3.5, "RPBE": -0.41}}, "rise_of_the_top_from_the_clean_face_eV": {"rev-vdW-DF2": 0.52, "r²SCAN+rVV10": 0.54, "optB88-vdW": 0.45, "RPBE": 0.6, "range": "0.15 eV, 28% of their mean size (0.09 eV without RPBE)", "signs": "agree"}, "entrance": "PET-MAD pressed the molecule through the layer onto the slab and lifted it off in several ways, and DFT relaxed only the highest point of the lowest one or two, with the height of its centre held and springs that keep its bonds from stretching far, which can raise it. A point whose layer then moved by over 0.8 Å is passed over, so the easiest way in may be lower. It lay 5.0 Å from the slab, and at -0.25 eV against the free molecule in rev-vdW-DF2. So no clear barrier over the gas was seen, but the potential may hide one further in. The layer moved by up to 0.3 Å in that relaxation, so a point further in may lie higher.", "rates": {"about": "By transition-state theory, at kT/h over the highest in free energy of the top and the two sides, with no tunnelling, diffusion or count of equivalent paths. Where two fragments meet, a constant is per site, and is to be multiplied by both coverages. The adsorbate's atoms vibrate harmonically on a rigid slab, with imaginary modes and those under 50 cm⁻¹ raised to that, which understates the entropy of what is loosely bound. They leave out the layer's own vibrations and the entropy of its arrangements. The products apart have no energy here, so no rise to them is counted.", "°C": [200, 300, 400], "forward": {"rev-vdW-DF2_zero_point_change_to_the_top_eV": -0.04, "rev-vdW-DF2_prefactor_over_the_top_at_300_°C_per_s": "3.3e+13", "log10_rate_constant_per_s": {"rev-vdW-DF2": [11.1, 11.6, 11.9], "r²SCAN+rVV10": [11.0, 11.5, 11.8], "optB88-vdW": [12.0, 12.4, 12.6], "RPBE": [13.0, 13.1, 13.1], "range": [2.0, 1.6, 1.3], "range_without_RPBE": [1.0, 0.9, 0.8]}}, "from_the_gas": {"about": "Of an ideal gas that is trapped at every collision, and then either leaves or takes this step, on 15 sites a nm². It assumes a free way to where the path begins, which may be a ready hole in the layer, so the real chance may be orders of magnitude lower.", "collisions_per_site_and_s_at_10_Pa": [4900.0, 4400.0, 4100.0], "log10_chance_per_collision_if_the_way_in_is_free": {"rev-vdW-DF2": [0.0, 0.0, 0.0], "r²SCAN+rVV10": [0.0, 0.0, 0.0], "optB88-vdW": [0.0, 0.0, 0.0], "RPBE": [-7.1, -6.8, -6.6], "range": [7.1, 6.8, 6.6], "range_without_RPBE": [0.0, 0.0, 0.0]}}}, "in_rev-vdW-DF2": {"apart": {"Rh(EtCp)(chd)*": "Rh to 5 Rh; C to 1 Rh (×4); C to 2 Rh; H to 1 Rh"}, "along_the_path": {"before": {"eV_against_the_top_on_the_structures_mesh": -0.27, "parting_Rh1–C30_Å": 2.2, "bonded": "Rh to 5 Rh; C to 1 Rh (×4); C to 2 Rh"}, "top": {"eV_against_the_top_on_the_structures_mesh": 0.0, "parting_Rh1–C30_Å": 2.81, "bonded": "Rh to 5 Rh; C to 1 Rh (×4); C to 2 Rh; H to 1 Rh"}, "after": {"eV_against_the_top_on_the_structures_mesh": -0.2, "parting_Rh1–C30_Å": 3.04, "bonded": "Rh to 5 Rh; C to 1 Rh (×5); C to 2 Rh; H to 1 Rh"}}, "at_the_top": {"bonds_to_the_slab_Å": {"Rh1–Rh(s)": [2.6, 2.6, 2.65, 2.68, 2.69], "C9–Rh(s)": [2.14], "C10–Rh(s)": [2.3, 2.42], "C18–Rh(s)": [2.32], "C20–Rh(s)": [2.38], "C22–Rh(s)": [2.13], "H28–Rh(s)": [1.99]}, "own_bonds_Å": {"C2–C6": 1.53, "C6–C9": 1.51, "C9–C10": 1.48, "C10–C12": 1.43, "Rh1–C14": 2.29, "C12–C14": 1.41, "Rh1–C16": 2.17, "C9–C16": 1.48, "C14–C16": 1.45, "C18–C20": 1.45, "C20–C22": 1.43, "C22–C24": 1.52, "C24–C27": 1.54, "C27–H28": 1.15, "C18–C30": 1.39, "C27–C30": 1.49}, "bader_charge_e": -0.28, "bader_charges_e": {"Rh1": 0.12, "C2": 0.02, "C6": 0.07, "C9": -0.07, "C10": -0.16, "C12": -0.03, "C14": -0.1, "C16": -0.11, "C18": -0.08, "C20": -0.11, "C22": -0.09, "C24": 0.05, "C27": 0.02, "C30": -0.07}, "work_function_eV": {"the_layer_alone": 4.28, "with_it": 3.83}, "wavenumbers_cm-1": "30i 62 67 81 89 102 106 128 138 144 149 159 175 183 214 254 256 295 318 326 366 400 490 499 522 534 561 594 660 681 692 699 756 763 775 796 819 824 841 849 883 898 928 948 953 974 977 988 1033 1040 1046 1056 1075 1098 1122 1130 1171 1197 1220 1240 1253 1290 1308 1321 1330 1351 1356 1359 1367 1371 1378 1409 1420 1424 1433 1461 2329 2804 2861 2868 2873 2934 2940 2950 2960 2960 2965 2993 3006 3038 3052 3086 3148", "to_the_nearest_spectators_Å": ["H21–H(l) 1.84", "H19–H(l) 2.34"], "structure_Å": "Rh1 0.00 0.00 0.75; C2 -4.02 -0.98 2.83; H3 -4.91 -1.22 3.42; H4 -4.20 -1.33 1.79; H5 -3.18 -1.56 3.23; C6 -3.74 0.52 2.85; H7 -4.59 1.06 2.40; H8 -3.67 0.85 3.91; C9 -2.46 0.96 2.17; C10 -2.22 2.39 1.87; H11 -3.02 3.14 2.07; C12 -0.84 2.66 2.09; H13 -0.37 3.63 1.94; C14 -0.18 1.48 2.49; H15 0.84 1.46 2.89; C16 -1.15 0.41 2.54; H17 -1.07 -0.45 3.21; C18 2.07 -2.62 1.52; H19 1.12 -3.14 1.34; C20 3.28 -3.43 1.52; H21 3.08 -4.51 1.45; C22 4.50 -2.95 2.10; H23 5.18 -3.71 2.51; C24 4.42 -1.70 2.95; H25 5.40 -1.18 2.98; H26 4.21 -2.03 3.99; C27 3.33 -0.70 2.52; H28 3.73 -0.06 1.65; H29 3.15 0.05 3.30; C30 2.06 -1.36 2.10; H31 1.09 -0.94 2.42; Rh(s) -0.20 1.33 -1.48; Rh(s) 0.33 -1.35 -1.45; Rh(s) 2.19 0.43 -0.75; Rh(s) -2.41 0.84 0.03; Rh(s) -1.84 -1.78 -0.05; Rh(s) -2.95 3.48 -0.02; Rh(s) 2.70 -2.20 -0.68; Rh(s) 5.11 -3.04 0.06; Rh(s) 4.64 -0.41 -0.07; H(l) 4.35 -5.48 2.36; H(l) -0.54 -4.18 2.60"}}, "notes": ["In RPBE the reactant lies above the free molecule at this structure, so barriers and rates from that state mean little there."], "doubts": ["Some of these results are doubtful; see the notes after them."], "notes_on_the_results": {"doubts": ["Rh(EtCp)(chd)* has a ring that lies on the surface, and holds its Rh by only one carbon, so it's well on the way to splitting.", "Rh(EtCp)(chd)* on the clean face has a ring that lies on the slab, and holds its Rh by only one carbon, so it's well on the way to splitting."]}, "run_times": ["a search for a fragment's layers with the learned potential PET-MAD (280 atoms): 9,642 s on 16 vCPUs (AMD EPYC).", "anneals by molecular dynamics, and relaxations with a learned potential, and not DFT (152 atoms): 129 s on one shared H100.", "relaxations with a learned potential, and not DFT (152 atoms): 2 s on one shared H100.", "rev-vdW-DF2 relaxation of a slab in our DFT code, 4 runs (152 atoms): 391 to 1,142 s each on 16 vCPUs (AMD EPYC).", "rev-vdW-DF2 single point on a slab in our DFT code, with a search for lower electronic states, 4 runs (152 to 183 atoms): 90 to 1,671 s each on 16 vCPUs (AMD EPYC, Intel Xeon).", "a search for a fragment's poses with the learned potential PET-MAD (151 atoms): 2,870 s on 16 vCPUs (Intel Xeon).", "a search for a step's saddles with the learned potential PET-MAD, 2 runs (151 to 183 atoms): 4,331 to 4,608 s each on 16 vCPUs (AMD EPYC, Intel Xeon).", "a search for a fragment's poses among spectators with the learned potential PET-MAD (183 atoms): 2,744 s on 16 vCPUs (AMD EPYC).", "rev-vdW-DF2 search for a saddle and its ends in our DFT code, with the learned potential PET-MAD choosing the steps (183 atoms): 13,826 s on 16 vCPUs (Intel Xeon).", "r²SCAN+rVV10 single point on a slab in our DFT code, with a search for lower electronic states, 2 runs (152 to 183 atoms): 328 to 420 s each on 16 vCPUs (AMD EPYC).", "optB88-vdW single point on a slab in our DFT code, with a search for lower electronic states, 2 runs (152 to 183 atoms): 120 to 181 s each on 16 vCPUs (AMD EPYC).", "RPBE single point on a slab in our DFT code, with a search for lower electronic states, 2 runs (152 to 183 atoms): 104 to 271 s each on 16 vCPUs (AMD EPYC, Intel Xeon).", "rev-vdW-DF2 force constants of an adsorbate by finite differences in our DFT code, 6 runs (183 atoms): 1,699 to 6,249 s each on 16 vCPUs (AMD EPYC, Intel Xeon)."]}